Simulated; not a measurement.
{"formula": "Cu6Au2Ge", "space_group": "P2/m", "property": "orbital make-up of the electronic states", "method": {"name": "r²SCAN, with Löwdin's projections of the states", "program": "our DFT code", "known_error": "In our tests on 61 crystals, our DFT code and VASP agreed within 0.05 eV on a centre and 1 point on a share nine times in ten, but another choice of orbitals often changes a share by 10 to 60% of itself, and typically moves a centre by 0.1 eV, or by 0.3 for an early metal's d and 0.7 for a metal's p."}, "notes": ["Our DFT code projects the states on free atoms' orbitals, made orthogonal by Löwdin's method, and our own script averages over energy, so counts and shares are approximate.", "A shell's centre is the mean energy of the middle 80% of its filled states, over all its element's atoms, and its marks are the means around their 10% and 90% points. Its count includes its share of the bonds, so a formally empty shell has one too.", "Energies are from the Fermi level, and states are counted down to −12 eV, or −17 for Ge 4s and Ge 4p. A shell may have gaps between its marks, so its centre is a mean and needn't be a level. Weight in a distant band can pull a mark far out, and the centre too.", "Densities of states are of both spins, and are converged to about 5%, except beside narrow peaks and in dips. Those at the Fermi level are averaged over about 0.1 eV, so beside a steep edge they take in its tail.", "These states are calculated without spin–orbit coupling, which would split Au 5d."], "caution": "Some of these results are doubtful; see the notes after them.", "structure": {"cell": {"a": 6.279, "b": 2.714, "c": 7.386, "beta": 102.36}, "sites": [["Cu", "2m", 0.0062, 0, 0.6806], ["Cu", "2m", 0.382, 0, 0.2155], ["Cu", "2n", 0.3112, 0.5, 0.9086], ["Au", "2n", 0.2998, 0.5, 0.5439], ["Ge", "1a", 0, 0, 0]], "relaxed_in": "r²SCAN", "starting_structure": "a calculated one from the Alexandria database"}, "values": {"filled_shells": {"Cu 3d": {"electrons_per_atom": 9.8, "centre_eV": -2.89, "lower_mark_eV": -4.4, "upper_mark_eV": -1.9}, "Au 5d": {"electrons_per_atom": 9.7, "centre_eV": -4.96, "lower_mark_eV": -6.6, "upper_mark_eV": -2.3}, "Ge 4s": {"electrons_per_atom": 1.6, "centre_eV": -8.92, "lower_mark_eV": -11.9, "upper_mark_eV": -1.8}, "Ge 4p": {"electrons_per_atom": 3.2, "centre_eV": -4.23, "lower_mark_eV": -8.0, "upper_mark_eV": -0.6}}, "states_at_the_fermi_level_per_eV_per_atom": 0.29, "mean_states_per_eV_per_atom_in_ranges_from_the_fermi_level": {"−1.5 to 0 eV": 0.37, "−0.3 to 0 eV": 0.31, "0 to 0.3 eV": 0.27, "0 to 1.5 eV": 0.27}, "shares_at_the_fermi_level_percent": {"Cu 3d": 24, "Ge 4p": 19, "Au 5d": 6, "Ge 4s": 3, "the rest": 48}, "states_at_the_fermi_level_per_eV_per_atom_of_its_element": {"Cu 3d": 0.11, "Au 5d": 0.079, "Ge 4s": 0.073, "Ge 4p": 0.5}}, "ground_state": {"method": "r²SCAN", "program": "our DFT code", "energy_above_hull_meV_per_atom": 92, "magnetic_order": "none"}, "notes_on_the_results": {"notes": ["Within 1.5 eV of the Fermi level the density of states, per eV and atom and averaged over about 0.1 eV, is highest (0.58) at the lower end of that range. Within 1.5 eV of the Fermi level it is lowest (0.21) at +1.20 eV.", "The rest of the states lies in shells that aren't named, such as most elements' outer s, or in no orbital, as between the atoms. At the Fermi level it is so large that the named shells are a poor description. Most metals' empty p shells aren't projected on, so their neighbours' counts and shares take in part of that weight."]}, "run_times": {"this_property": ["Our DFT code, r²SCAN single point with density of states (9 atoms, 390 k-points, 2,376-point k-mesh for the density of states): 29 s on 16 vCPUs (AMD EPYC)."]}}